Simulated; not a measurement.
{"formula": "TiTcPtAl", "space_group": "F-43m", "property": "refractive index and optical absorption", "method": {"name": "r²SCAN by independent particles, moved to HSE06's gap, without excitons, local fields, phonons or spin–orbit coupling", "program": "dft", "known_error": "In our tests on 54 crystals with direct gaps over 1.2 eV, it missed the refractive index measured below the gap by 3% on average, while Abbe numbers were about a quarter too high, and absorption near the edge was often only half the measured."}, "notes": ["The onsets share the error of HSE06's gap. In our tests on nine compounds of Pd, Pt or Ir without moments, none an oxide, fluoride or chloride, HSE06 missed the measured gap by 0.3 eV on average, either way.", "The remaining notes are on the crystal's structure and ground state.", "The ground state's two gaps alone don't show whether spin–orbit coupling has inverted the bands.", "In an intermetallic compound, boride, carbide or silicide of a transition metal, the gap in r²SCAN can be too wide as well as too narrow."], "caution": "Some of these results are doubtful; see the notes after them.", "values": {"refractive_index_at_long_wavelengths": 5.34, "electronic_permittivity": 28.5, "refractive_index_at_589_nm": 5.79, "abbe_number": null, "onset_of_direct_absorption_at_1_per_μm_eV": 0.72, "onset_above_band_gap_eV": 0.0, "onset_of_direct_absorption_at_10_per_μm_eV": 1.14, "direct_absorption_at_589_nm_per_μm": 42, "efficiency_of_an_ideal_solar_cell_0.5_μm_thick_by_direct_absorption_percent": 24.2}, "structure": {"cell": {"a": 6.129}, "sites": [["Ti", "4a", 0, 0, 0], ["Tc", "4c", 0.25, 0.25, 0.25], ["Pt", "4d", 0.75, 0.75, 0.75], ["Al", "4b", 0.5, 0.5, 0.5]], "relaxed_in": "r²SCAN", "starting_structure": "a calculated one from the Open Quantum Materials Database"}, "ground_state": {"method": "r²SCAN", "program": "dft", "energy_above_hull_meV_per_atom": 0, "magnetic_order": "none"}, "notes_on_the_results": {"notes": ["Every transition is moved up by 0.45 eV, which makes the least direct gap 0.72 eV, as in HSE06. That is also its band gap.", "The transition across r²SCAN's least direct gap, at Γ, is allowed: its Kane energy 2|p|²/m is 2.09 eV, as a mean over polarisations. Several states lie at each end, and the Kane energy is summed over those at one end.", "Up to 8 eV, the mean ε₂, smoothed by 0.1 eV, has a peak of 34 at 3.3 eV.", "Light of 589 nm lies above the direct gap, so the index there is the real part of a complex one, which we haven't tested and which can change fast with the wavelength. The index doesn't rise from 656 nm to 486, where it is 5.73 and 5.16, so it has no Abbe number.", "Sunlight (AM1.5G) offers 59.7 mA/cm² above the band gap of 0.72 eV, of which a film 500 nm thick on a mirror, with no reflection at its front, absorbs 59.5. With only the radiative loss of a perfect absorber with that gap, a film's efficiency would be 24.2%. That is as uncertain as the absorption near the edge.", "The shift exceeds the gap that it corrects, so the strength of the absorption near the edge is uncertain."]}, "run_times": {"this_property": ["HSE06 single point with band energies, 2 runs (4 atoms, 6×6×6 k-mesh, bands at 2 k-points): 12 to 13 s each on 16 vCPUs (Intel Xeon).", "r²SCAN single point with independent-particle optics (4 atoms, 8×8×8 k-mesh, 53 bands, k·p interpolation between the k-points): 22 s on 4 vCPUs (Intel Xeon).", "r²SCAN single point with independent-particle optics (4 atoms, 8×8×8 k-mesh, 1 k-point for the optics, 21 empty bands): 9 s on 4 vCPUs (Intel Xeon).", "Together these used 8.7 vCPU-minutes."]}}